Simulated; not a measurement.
{"material": "amorphous Al₄₀Mg₃₁Si₂₉ oxide", "family": "silicate glasses and oxynitrides", "design": {"base": "Si", "second": "Mg", "second_percent": 31, "third": "Al", "third_percent": 40, "fourth": null, "fourth_percent": 0, "nitrogen": 0}, "nominal_atomic_percent": {"Al": 16.06, "Mg": 12.45, "O": 59.84, "Si": 11.65}, "method": "One cell of this glass, which learned potentials quenched from the melt and DFT then relaxed. One cell's values scatter about the glass's. Springs kept the hot anions from pairing. So fast a quench leaves more disorder than a real glass has, and the composition may really crystallise or unmix. VASP then calculated the cells in r²SCAN+rVV10 at one k-point, without spin. A cell counts as relaxed if no force is over 0.15 eV/Å. A learned potential proposes how the ions follow a strain or a field, and directions in which it slides are pinned. That can leave one cell's modulus a fifth too high. The moduli are Voigt's averages, an upper bound. Neighbours are counted within 1.32 times the cation's usual distance to its three nearest anions, and their means are over the cations. The mean bond length averages each kind of bond's median. The formation energy is from the elements' crystals and molecules, whose runs had their own cutoff and k-meshes, with no correction. The electrons' responses are plain r²SCAN's. The spectrum is of independent electrons on a finer mesh, with the empty bands raised by HSE06's shift. Tauc's line is fitted where α is 30,000 to 200,000 per cm, and no gap is given where it ends well below the cells' lowest transitions. The index is at 633 nm, from ε∞ in a finite field, with that spectrum's dispersion.", "check_against_measurements": {"summary": "Against measurements on dense films and bulk glasses of oxides and oxynitrides, this method's mean error, and its root-mean-square error in a change, were: density 1% low and 5% (45 cases); Young's modulus 18% low and 21% (29 cases); index 1% high and 3% (34 cases); dielectric constant κ 3% low and 37% (76 cases); Tauc gap 13% low and 23% (31 cases, and 1 with no value). Over amorphous materials of all sorts, they were 1% high and 2% for 50 bond lengths, and 1% high and 13% for 53 coordination numbers. No formation energy or thermal conductivity was compared.", "properties": {"density": {"bar": "met", "least_change_taken_as_resolved": "12%"}, "Young's modulus": {"bar": "missed, with an error in a change of 21% (23% among films), against a bar of 11% and 64% for predicting no change", "least_change_taken_as_resolved": "26%"}, "refractive index": {"bar": "missed, with an error in a change of 4.1% among films, against a bar of 3.5% and 19% for predicting no change", "least_change_taken_as_resolved": "7%"}, "dielectric constant κ": {"bar": "missed, with an error in a change of 37% (45% among films), against a bar of 15% and 90% for predicting no change", "least_change_taken_as_resolved": "57%"}, "Tauc gap": {"bar": "missed, with an error in a change of 23%, against a bar of 9% and 39% for predicting no change", "least_change_taken_as_resolved": "26%"}, "mean bond length": {"bar": "missed, with an error in a change of 2.7% among films, against a bar of 2% and 22% for predicting no change", "least_change_taken_as_resolved": "4%"}, "mean coordination number": {"bar": "missed, with an error in a change of 13% (15% among films), against a bar of 10% and 69% for predicting no change", "least_change_taken_as_resolved": "17%"}}}, "atoms_in_the_cell": {"Al": 16, "Mg": 13, "O": 59, "Si": 11}, "density_g_per_cm3": 2.882, "youngs_modulus_gpa": 103.883, "mean_coordination": 4.425, "mean_bond_length_angstrom": 1.843, "formation_energy_ev_per_atom": -3.07, "static_dielectric_constant": 8.615, "refractive_index": 1.619, "tauc_gap_ev": 5.522, "bulk_modulus_gpa": 90.258, "shear_modulus_gpa": 39.705, "electronic_dielectric_constant": 2.583, "hse06_gap_between_levels_at_gamma_ev": 5.37, "failures": [], "structure_from_the_learned_potential": {"cubic_cell_side_angstrom": 10.491, "positions_angstrom": {"Al": [[6.88, 0.502, 5.128], [2.286, 8.763, 7.523], [6.595, 4.642, 1.492], [2.626, 1.369, 7.512], [5.763, 5.997, 6.112], [10.126, 7.226, 7.036], [4.772, 10.449, 8.623], [9.052, 6.137, 2.08], [2.909, 4.341, 6.142], [3.514, 9.691, 2.695], [5.767, 10.259, 1.001], [1.354, 4.595, 3.584], [2.11, 7.216, 5.314], [0.794, 7.575, 2.45], [3.839, 10.022, 5.673], [3.186, 1.251, 0.36]], "Mg": [[5.894, 3.66, 4.467], [1.052, 5.191, 0.832], [0.519, 0.37, 9.464], [8.275, 2.583, 6.534], [2.813, 2.028, 4.336], [9.321, 8.079, 4.499], [10.005, 1.851, 4.326], [7.83, 1.045, 9.633], [8.636, 9.827, 2.214], [10.282, 8.113, 10.04], [2.617, 8.085, 10.342], [3.815, 4.536, 9.909], [5.173, 2.639, 6.981]], "O": [[1.365, 7.359, 6.906], [7.288, 6.303, 1.356], [7.691, 5.148, 8.8], [1.858, 4.104, 9.946], [9.368, 6.369, 5.699], [1.164, 2.935, 4.011], [0.278, 5.685, 2.704], [3.14, 2.553, 6.26], [2.231, 5.461, 4.903], [9.284, 0.146, 8.583], [7.379, 2.519, 8.293], [9.533, 5.32, 0.451], [7.122, 4.899, 5.769], [10.197, 9.82, 0.63], [4.634, 4.639, 5.97], [9.508, 7.865, 2.414], [6.916, 3.593, 0.159], [1.195, 2.033, 8.361], [5.814, 0.974, 2.261], [6.033, 0.186, 9.778], [1.206, 7.149, 0.756], [9.616, 8.854, 6.518], [5.583, 6.806, 7.609], [0.999, 7.85, 4.171], [2.419, 4.565, 2.151], [4.859, 8.601, 2.881], [6.439, 2.176, 5.581], [9.97, 3.956, 8.75], [5.52, 9.819, 4.999], [9.267, 3.652, 5.203], [4.021, 8.794, 8.565], [8.271, 5.523, 3.516], [4.606, 0.619, 7.021], [1.408, 9.043, 9.077], [2.239, 10.351, 6.735], [3.381, 8.298, 5.909], [8.111, 1.233, 1.143], [10.407, 0.328, 3.023], [3.412, 1.016, 9.138], [6.924, 3.367, 2.718], [8.407, 7.781, 9.996], [1.859, 9.209, 2.096], [1.779, 4.494, 7.423], [7.946, 1.127, 3.741], [5.721, 7.64, 10.146], [7.499, 10.409, 6.661], [4.871, 4.933, 1.488], [3.562, 6.486, 9.482], [3.833, 2.76, 0.847], [9.665, 1.109, 6.126], [10.021, 6.541, 8.617], [3.942, 10.227, 1.002], [1.515, 1.051, 0.814], [4.175, 3.21, 3.531], [5.201, 3.87, 8.636], [5.814, 7.078, 4.776], [3.217, 0.181, 4.1], [7.01, 9.051, 1.296], [7.563, 8.923, 3.943]], "Si": [[0.736, 10.423, 1.721], [1.081, 3.662, 8.6], [7.222, 1.765, 2.392], [7.15, 7.685, 0.413], [9.076, 10.35, 6.986], [5.986, 8.502, 4.087], [6.768, 3.805, 9.078], [9.224, 5.315, 9.326], [8.573, 5.086, 5.027], [3.849, 3.818, 2.085], [4.802, 7.312, 8.865]]}}, "structure_relaxed_by_dft": {"cubic_cell_side_angstrom": 10.485, "positions_angstrom": {"Al": [[6.868, 0.513, 5.157], [2.28, 8.751, 7.507], [6.613, 4.655, 1.544], [2.626, 1.366, 7.508], [5.758, 5.999, 6.106], [10.117, 7.213, 7.011], [4.776, 10.441, 8.614], [9.051, 6.145, 2.066], [2.908, 4.333, 6.138], [3.513, 9.681, 2.684], [5.761, 10.254, 1.0], [1.356, 4.595, 3.579], [2.123, 7.205, 5.304], [0.805, 7.571, 2.441], [3.845, 10.01, 5.664], [3.195, 1.272, 0.357]], "Mg": [[5.881, 3.664, 4.487], [1.048, 5.186, 0.832], [0.519, 0.36, 9.456], [8.284, 2.608, 6.557], [2.806, 2.019, 4.335], [9.345, 8.108, 4.489], [9.988, 1.851, 4.33], [7.832, 1.029, 9.643], [8.635, 9.82, 2.2], [10.275, 8.11, 10.024], [2.612, 8.064, 10.31], [3.791, 4.52, 9.889], [5.167, 2.633, 6.997]], "O": [[1.363, 7.349, 6.888], [7.292, 6.32, 1.35], [7.673, 5.148, 8.794], [1.838, 4.088, 9.941], [9.364, 6.375, 5.656], [1.159, 2.932, 4.003], [0.273, 5.677, 2.701], [3.141, 2.546, 6.261], [2.238, 5.451, 4.898], [9.277, 0.133, 8.587], [7.375, 2.515, 8.316], [9.531, 5.331, 0.442], [7.118, 4.909, 5.751], [10.197, 9.82, 0.622], [4.633, 4.636, 5.986], [9.517, 7.868, 2.4], [6.911, 3.622, 0.192], [1.189, 2.019, 8.356], [5.799, 0.963, 2.27], [6.032, 0.184, 9.774], [1.211, 7.143, 0.749], [9.617, 8.848, 6.511], [5.595, 6.82, 7.598], [1.014, 7.839, 4.16], [2.422, 4.577, 2.149], [4.859, 8.593, 2.864], [6.444, 2.188, 5.608], [9.949, 3.951, 8.731], [5.524, 9.818, 4.976], [9.261, 3.652, 5.195], [4.006, 8.79, 8.569], [8.251, 5.482, 3.47], [4.612, 0.603, 7.007], [1.4, 9.032, 9.061], [2.243, 10.342, 6.728], [3.389, 8.288, 5.91], [8.103, 1.229, 1.159], [10.39, 0.328, 3.021], [3.427, 1.037, 9.127], [6.909, 3.346, 2.746], [8.404, 7.781, 9.978], [1.856, 9.21, 2.093], [1.772, 4.48, 7.414], [7.929, 1.107, 3.762], [5.712, 7.64, 10.139], [7.475, 10.368, 6.674], [4.892, 4.959, 1.548], [3.564, 6.463, 9.462], [3.841, 2.787, 0.846], [9.627, 1.108, 6.129], [10.013, 6.536, 8.595], [3.937, 10.236, 0.997], [1.527, 1.061, 0.819], [4.164, 3.212, 3.551], [5.193, 3.859, 8.646], [5.802, 7.071, 4.765], [3.216, 0.175, 4.095], [7.01, 9.055, 1.289], [7.577, 8.892, 3.923]], "Si": [[0.738, 10.424, 1.72], [1.066, 3.649, 8.59], [7.208, 1.753, 2.413], [7.145, 7.69, 0.405], [9.056, 10.333, 6.991], [5.995, 8.493, 4.07], [6.76, 3.803, 9.101], [9.209, 5.318, 9.313], [8.565, 5.085, 4.998], [3.86, 3.835, 2.1], [4.8, 7.309, 8.855]]}}, "run_times": ["melt and quench on the learned potential PET-MAD-S 1.6 (with VASP's single points, to correct its pressure), 6 runs (97 to 102 atoms): 5,913 to 6,543 s each on 4 vCPUs (AMD EPYC).", "r²SCAN+rVV10 relaxation in VASP, 6 runs (97 to 102 atoms): 182 to 314 s each on 16 vCPUs (AMD EPYC, Intel Xeon).", "r²SCAN response to a field in VASP, 4 runs (99 to 102 atoms): 559 to 872 s each on 16 vCPUs (AMD EPYC, Intel Xeon).", "r²SCAN+rVV10 force constants in VASP, 4 runs (99 to 102 atoms): 455 to 655 s each on 16 vCPUs (AMD EPYC).", "r²SCAN+rVV10 elastic constants in VASP, 6 runs (97 to 102 atoms): 615 to 1,594 s each on 16 vCPUs (AMD EPYC, Intel Xeon).", "HSE06 levels in VASP, 4 runs (99 to 102 atoms): 90 to 162 s each on 16 vCPUs (AMD EPYC, Intel Xeon).", "r²SCAN optical spectrum in VASP, 4 runs (99 to 102 atoms): 296 to 565 s each on 16 vCPUs (AMD EPYC, Intel Xeon)."]}